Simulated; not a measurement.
{"formula": "CaSiO3", "space_group": "C2/c", "property": "point defect", "of": {"defect": "Li on Ca's site", "site": ["Ca", "4e", 0, 0.6578, 0.25]}, "method": {"name": "HSE06 supercell at one k-point, with the atoms held where r²SCAN left them after a search in PBEsol, and corrected for its size", "program": "VASP 6.6.1, with our DFT code for the band gap and the permittivities, and pydefect 0.10.1 for the correction", "known_error": "Only two deep acceptors' levels were checked, which were 0.06 and 0.13 eV deeper than measured; it binds localised holes less deeply than our study in r²SCAN, by up to 2 eV in the widest gaps."}, "notes": ["Only the nearest neighbours are listed, so longer bonds may be left out.", "The remaining notes are on the crystal's structure and ground state.", "A real form can lie above another if it is made at high pressure or temperature. DFT can also misrank two forms, as r²SCAN puts rutile above anatase, and hcp Co above bcc.", "The gap in r²SCAN is typically 20 to 30% too narrow, by our tests."], "caution": "Some of these results are doubtful; see the notes after them.", "structure": {"cell": {"a": 6.826, "b": 11.846, "c": 19.59, "beta": 90.65}, "sites": [["Ca", "4a", 0, 0, 0], ["Ca", "4e", 0, 0.0045, 0.25], ["Ca", "4e", 0, 0.3288, 0.25], ["Ca", "4e", 0, 0.6578, 0.25], ["Ca", "8f", 0.0111, 0.3355, 0.5004], ["Si", "8f", 0.0933, 0.1703, 0.6279], ["Si", "8f", 0.2016, 0.2027, 0.1222], ["Si", "8f", 0.2066, 0.4615, 0.1249], ["O", "8f", 0.0517, 0.0574, 0.8739], ["O", "8f", 0.0561, 0.2815, 0.8748], ["O", "8f", 0.1096, 0.3327, 0.1237], ["O", "8f", 0.1452, 0.1491, 0.1936], ["O", "8f", 0.1523, 0.1546, 0.0479], ["O", "8f", 0.1547, 0.4876, 0.6974], ["O", "8f", 0.1581, 0.4849, 0.5524], ["O", "8f", 0.1911, 0.1721, 0.7022], ["O", "8f", 0.2009, 0.1703, 0.5565]], "relaxed_in": "r²SCAN", "starting_structure": "a measured one from the Crystallography Open Database"}, "values": {"host_band_gap_eV": 6.54, "stable_charges": [0, -1], "further_charges_may_be_stable": true, "transition_levels": [{"charges": "0/-1", "above_valence_band_eV": 0.78, "below_conduction_band_eV": 5.76}]}, "ground_state": {"method": "r²SCAN", "program": "our DFT code", "energy_above_hull_meV_per_atom": 17, "magnetic_order": "none"}, "notes_on_the_results": {"notes": ["Charges from +1 to −1 were calculated, in a supercell of 180 atoms whose images lie 11.8 Å apart. There, at one mean-value k-point, away from Γ, VASP relaxed twelve defect structures with PBEsol, and then, with r²SCAN, the best at each charge that the defect held. A relaxation stops, often at its first step in the second functional, once it is predicted to gain under 4 meV more in the first or 8 meV in the second, and that gain is counted. One that runs out of steps may have up to 50 meV left. The size correction (after Kumagai and Oba) uses a static permittivity of 7.6 to 10.1 by axis. Of three sites it is on the one that is lowest at a charge of −1, by 0.00 and 0.12 eV in PBEsol. Its other charges were started only there, and on another site its levels may differ. Of the five sites that Ca has, only three were calculated.", "VASP then ran HSE06 on two of the defect's structures and on the perfect cell, with the atoms held. Those are the states that were stable in r²SCAN or might become so, and the hybrid hasn't tested any other charge. The valence-band top is the perfect cell's highest level, moved by r²SCAN's step from its k-point to the true top, and the gap of 6.5 eV is HSE06's by our DFT code.", "As the Fermi level rises through the gap, the defect's charge goes from 0 to −1. (0/−1) lies 0.78 eV above the valence-band top and 5.76 eV below the conduction-band bottom. No positive state was found to be stable in the gap (but no starting structure put a second hole into the first one's distortion).", "Counting from the valence-band top, the study from r²SCAN's energies, in the same gap, has (0/−1) at 1.78 eV. That study's energy at a charge of 0 isn't plain r²SCAN's, whose self-interaction tends to spread a carrier. The trapped hole's energy is taken from its orbital, as calculated in the same structure without that carrier.", "At a charge of −1, it has 4 O at 1.92 to 2.48 Å, where Ca had 8 O at 2.27 to 2.65 Å (of which 4 O are now 3.14 to 3.45 Å away), and lies 0.8 Å off the site. At a charge of 0, with one unpaired electron and 78% of the atoms' spin on one O, it has 4 O at 1.89 to 2.48 Å, where Ca had 8 O at 2.27 to 2.65 Å (of which 4 O are now 3.15 to 3.45 Å away), and lies 0.9 Å off the site.", "With self-interaction taken out, the study in r²SCAN traps a hole 1.78 eV from the valence-band top, at a charge of 0. Methods can differ by half an eV or more on such a carrier, even on one structure.", "HSE06 often makes so wide a gap too narrow, by a few tenths of an eV or, in the widest, by over 2 eV, so levels may lie further from one edge or both than is given, and one just inside the true gap may be missed.", "The remaining notes are on the crystal's structure and ground state.", "The crystal lies 17 meV per atom above another structure of this formula, a measured one (COD 9005777) in space group P-1."]}, "run_times": {"this_property": ["Our DFT code, r²SCAN single point (60 atoms, 12 k-points): 9 s on 16 vCPUs (AMD EPYC).", "Our DFT code, HSE06 single point (60 atoms, 9 k-points): 1.7 min on 32 vCPUs (AMD EPYC).", "Our DFT code, r²SCAN single point with band energies (60 atoms, 30 k-points, bands at 4 k-points): 29 s on 16 vCPUs (AMD EPYC).", "Our DFT code, r²SCAN DFPT Γ-point phonons, permittivity and Born charges with their ground state (60 atoms, 12 k-points, further k-points of its own for the field's response): 4.5 min on 16 vCPUs (AMD EPYC).", "pydefect, finite-size charge corrections, 28 runs: 2 to 6 s each on 4 vCPUs (AMD EPYC), summing to 1.9 min.", "Its runs, timed or not, include those on the perfect crystal, and the semilocal search for the defect's structures."]}}